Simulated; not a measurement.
{"formula": "P2S7", "space_group": "P2_1/c", "property": "effective masses", "method": {"name": "r²SCAN+rVV10 without spin–orbit coupling or phonons, as the bare bands' conductivity masses, averaged over each edge's carriers at 300 K", "program": "The DFT code and BoltzTraP2 26.3.1", "known_error": "In our tests against HSE06 with spin–orbit coupling, r²SCAN's mean masses were 8% off for the electrons of 12 semiconductors and 13% off for the holes of nine, which were mostly too light."}, "notes": ["A carrier's mass is the harmonic mean over directions.", "The distance to the next band is the least at one k-point, among the states within 0.1 eV of the edge.", "Coordinates of k are in the reciprocal axes of the conventional cell.", "The remaining notes are on the crystal's structure and ground state.", "The gap in r²SCAN+rVV10 is typically 20 to 30% too narrow, by our tests."], "values": {"electron_mass_mₑ": 1.6, "electron_masses_by_direction_mₑ": {"at 2° from a": 0.79, "at 2° from the normal to the ab plane": 2.3, "along b": 5.8}, "electron_density_of_states_mass_mₑ": 2.8, "effective_density_of_conduction_states_at_300_K_per_cm3": 1.2e+20, "conduction_bottom_at": "zone-boundary point k = (0, 0.5, 0)", "distance_to_the_next_conduction_band_eV": 0.0, "hole_mass_mₑ": 1.8, "hole_masses_by_direction_mₑ": {"along a": 0.84, "normal to the ab plane": 3.8, "along b": 4.2}, "hole_density_of_states_mass_mₑ": 2.8, "effective_density_of_valence_states_at_300_K_per_cm3": 1.2e+20, "valence_top_at": "near k = (0.04, 0.06, 0.28)", "distance_to_the_next_valence_band_eV": 0.0}, "structure": {"cell": {"a": 6.506, "b": 10.755, "c": 12.64, "beta": 93.64}, "sites": [["P", "4e", 0.02, 0.1824, 0.1005], ["P", "4e", 0.3432, 0.7059, 0.8197], ["S", "4e", 0.0325, 0.6461, 0.8224], ["S", "4e", 0.0766, 0.2204, 0.9414], ["S", "4e", 0.1533, 0.6571, 0.1058], ["S", "4e", 0.2336, 0.0708, 0.1548], ["S", "4e", 0.2875, 0.6205, 0.3942], ["S", "4e", 0.404, 0.7404, 0.6605], ["S", "4e", 0.4476, 0.0969, 0.6187]], "relaxed_in": "r²SCAN+rVV10", "starting_structure": "a calculated one from the Materials Project"}, "ground_state": {"method": "r²SCAN+rVV10", "program": "dft", "energy_above_hull_meV_per_atom": 0, "magnetic_order": "none"}, "notes_on_the_results": {"notes": ["Two bands meet at the conduction bottom."]}, "run_times": {"this_property": ["r²SCAN+rVV10 single point with band energies, 7 runs (36 atoms, 12 k-points): from 7 s (bands at 2 k-points) to 51 s (bands at 320 k-points) on 16 vCPUs (AMD EPYC), summing to 3.8 min.", "BoltzTraP2, band interpolation and Boltzmann transport (36 atoms, 16 bands, 448 irreducible k-points): 13 s on 4 vCPUs (AMD EPYC).", "Together these used 61 vCPU-minutes."]}}